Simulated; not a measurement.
{"formula": "Fe3Pt7", "space_group": "C2/m", "property": "magnetic ground state among collinear orders", "method": {"name": "r²SCAN", "program": "dft", "known_error": "On metals of V to Ni other than oxides and halides in our tests, it told rightly whether a magnet has a net moment or is an antiferromagnet in 82 of 96, made strong magnets' net moments 14% too large on average, and gave moments to 13 of 22 that have no magnetic order. Its competing phases and elements may have used any of our builds. Put on one zero, their energies agreed within 0.13 meV per atom in nine of ten, but about one magnetic run in fifty ended in another state."}, "notes": ["The moments are spins alone, and a site's is that within a sphere whose radius is about 0.4 of its atom's shortest bond.", "A label such as Fe1 counts that element's sites, in the structure's order.", "The values with spin–orbit coupling rest on a further run, with no atom moved and the spins started along c. All the others leave it out.", "Moments that are too large can reverse the polarisation's sign, as they do in iron.", "r²SCAN puts the magnetic metals Cr, Fe and Co too low in energy beside many of their compounds, so one that has been made can seem unstable, most of all where that element is among its competing phases.", "In our tests r²SCAN made most magnetic metals' net moments too large, a few by over half. A weak moment can be several times too large, and even a large one may not be real."], "caution": "Some of these results are doubtful; see the notes after them.", "structure": {"cell": {"a": 12.458, "b": 7.736, "c": 6.053, "beta": 91.43}, "sites": [["Fe", "4g", 0, 0.2325, 0], ["Fe", "4i", 0.2489, 0, 0.515], ["Fe", "4i", 0.3421, 0, 0.0996], ["Pt", "4i", 0.0528, 0, 0.3053], ["Pt", "4i", 0.1498, 0, 0.8908], ["Pt", "4i", 0.452, 0, 0.7426], ["Pt", "8j", 0.0999, 0.2685, 0.6054], ["Pt", "8j", 0.1997, 0.2471, 0.2029]], "relaxed_in": "r²SCAN", "starting_structure": "a calculated one from the Alexandria database"}, "values": {"magnetic_order": "ferromagnetic", "kind_of_order_is_decided_in_this_method": true, "net_moment_μB_per_formula_unit": 12.29, "magnetisation_T": 0.98, "site_moments_μB": {"Fe1": 3.4, "Fe2": 3.41, "Fe3": 3.44, "Pt1": 0.28, "Pt2": 0.32, "Pt3": 0.41, "Pt4": 0.38, "Pt5": 0.36}, "spin_polarisation_at_fermi_level_percent": -27, "with_spin_orbit": {"sizes_of_spin_moments_μB": {"Fe": 3.4, "Pt": {"from": 0.24, "to": 0.38}}, "net_spin_moment_μB_per_formula_unit": 11.99}, "without_it_on_the_same_k_points": {"sizes_of_spin_moments_μB": {"Fe": 3.41, "Pt": {"from": 0.26, "to": 0.4}}, "net_spin_moment_μB_per_formula_unit": 12.21}, "list_of_orders": [{"order": "parallel spins", "energy_meV_per_magnetic_atom": 0}, {"order": "spins opposed in none of the Fe2–Fe3 pairs at 2.80 Å, none of the Fe1–Fe3 pairs at 2.93 Å, all of the Fe1–Fe1 pairs at 3.60 Å and none of the Fe2–Fe3 pairs at 3.70 Å", "energy_meV_per_magnetic_atom": 57}, {"order": "spins opposed in all of the Fe2–Fe3 pairs at 2.80 Å, none of the Fe1–Fe3 pairs at 2.93 Å, none of the Fe1–Fe1 pairs at 3.60 Å and none of the Fe2–Fe3 pairs at 3.70 Å", "energy_meV_per_magnetic_atom": 73}]}, "ground_state": {"method": "r²SCAN", "program": "dft", "energy_above_hull_meV_per_atom": 39}, "notes_on_the_results": {"notes": ["By their coarse meshes of k-points, the list's energies can be several meV off.", "The polarisation is averaged over about 0.1 eV, and is negative since it favours the minority spin.", "This is the lowest state found from 36 collinear starts. The list's distances and energies, per Fe, are from rougher runs with fewer k-points, on the structure relaxed from parallel spins. With the two compared states relaxed and with the full k-points, the best other state lies 55 meV per Fe higher. The list leaves out further states, from +74 up."]}}